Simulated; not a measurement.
{"formula": "Na2SrCaCl6", "space_group": "R3", "property": "effective masses", "method": {"name": "r²SCAN+rVV10 without spin–orbit coupling or phonons, as the bare bands' conductivity masses, averaged over each edge's carriers at 300 K", "program": "The DFT code and BoltzTraP2 26.3.1", "known_error": "We have no test on bands as narrow as its holes', whose masses depend strongly on the functional, and whose real carriers often hop as small polarons, while in our tests the electrons' masses of 12 semiconductors were 8% off HSE06's."}, "notes": ["A carrier's mass is the harmonic mean over directions.", "The distance to the next band is the least at one k-point, among the states within 0.1 eV of the edge.", "A density-of-states mass gives the effective density of states at 300 K, and can lie under the conductivity mass where a band isn't parabolic.", "The remaining notes are on the crystal's structure and ground state.", "The gap of a halide in r²SCAN+rVV10 is typically 25 to 35% too narrow, by our tests."], "structure": {"cell": {"a": 7.025, "c": 18.862}, "sites": [["Na", "3a", 0, 0, 0], ["Na", "3a", 0, 0, 0.4961], ["Sr", "3a", 0, 0, 0.2003], ["Ca", "3a", 0, 0, 0.6959], ["Cl", "9b", 0.0156, 0.7115, 0.5999], ["Cl", "9b", 0.0247, 0.3533, 0.764]], "relaxed_in": "r²SCAN+rVV10", "starting_structure": "a calculated one from the Alexandria database"}, "values": {"electron_mass_mₑ": 0.44, "electron_masses_by_direction_mₑ": {"in the ab plane": 0.43, "along c": 0.46}, "electron_density_of_states_mass_mₑ": 0.43, "effective_density_of_conduction_states_at_300_K_per_cm3": 7.1e+18, "conduction_bottom_at": "Γ", "distance_to_the_next_conduction_band_eV": 0.97, "hole_mass_mₑ": 6.8, "hole_masses_by_direction_mₑ": {"in the ab plane": 11, "along c": 3.9}, "hole_density_of_states_mass_mₑ": 5.8, "effective_density_of_valence_states_at_300_K_per_cm3": 3.5e+20, "valence_top_at": "Γ", "distance_to_the_next_valence_band_eV": 0.0}, "ground_state": {"method": "r²SCAN+rVV10", "program": "dft", "energy_above_hull_meV_per_atom": 35, "magnetic_order": "none"}, "run_times": {"this_property": ["r²SCAN+rVV10 single point with band energies (10 atoms, 50 k-points, bands at 40 k-points): 22 s on 4 vCPUs (Intel Xeon).", "r²SCAN+rVV10 single point with band energies, 4 runs (10 atoms, 50 k-points): from 17 s (bands at 223 k-points) to 34 s (bands at 320 k-points) on 16 vCPUs, summing to 97 s.", "BoltzTraP2, band interpolation and Boltzmann transport (10 atoms, 8 bands, 319 irreducible k-points): 6 s on 4 vCPUs (AMD EPYC).", "Together these used 28 vCPU-minutes."]}}